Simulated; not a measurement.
{"formula": "Li2TiGeO5", "space_group": "P4/nmm", "property": "phonon spectrum", "method": {"name": "harmonic phonons by finite displacements in r²SCAN", "program": "Our DFT code for the forces and phonopy 4.13 for the interpolation, with our own scripts for the force constants and sums", "known_error": "In our tests of r²SCAN, 11 of 136 crystals with a measured structure had an imaginary mode, and in 7 crystals whose lowest mode was at 20i to 73i cm⁻¹, VASP's lay within 9 cm⁻¹ of it."}, "notes": ["The force constants are from frozen waves at 12 distinct wavevectors, on a superlattice that is at least 17 Å across.", "The LO–TO splitting is from Born charges and ε∞ found by perturbation theory in our DFT code with r²SCAN.", "The optical frequencies at Γ are without the shift of the longitudinal modes.", "The zone's boundary is listed only where a wave doubles the cell.", "The dispersion's lines are in the reciprocal axes of the conventional cell, and run from Γ up to the wave that doubles the primitive cell. A point with * is interpolated, which is least sure for the lowest branches, and can make a real mode imaginary. At ζ = 0 the longitudinal modes have their shift for that direction.", "A negative frequency is an imaginary one.", "The remaining notes are on the crystal's structure and ground state.", "In a wide-gap oxide of Ti, V, Nb, Ta, Mo or W, the gap in r²SCAN is typically 0 to 15% below the measured edge of absorption, by our tests."], "caution": "Some of these results are doubtful; see the notes after them.", "structure": {"origin_choice": 2, "cell": {"a": 6.603, "c": 4.432}, "sites": [["Li", "4d", 0, 0, 0], ["Ti", "2c", 0.25, 0.25, 0.3914], ["Ge", "2b", 0.75, 0.25, 0.5], ["O", "2c", 0.25, 0.25, 0.7756], ["O", "8i", 0.25, 0.5367, 0.2662]], "relaxed_in": "r²SCAN", "starting_structure": "a calculated one from the Materials Project"}, "values": {"has_imaginary_modes": true, "most_imaginary_frequency_cm-1": -114, "most_imaginary_at": "Z", "highest_frequency_cm-1": 950, "optical_frequencies_at_gamma_cm-1": [-65, -65, 127, 133, 133, 145, 148, 198, 204, 204, 216, 239, 239, 250, 261, 261, 288, 295, 295, 328, 328, 342, 353, 365, 365, 376, 399, 399, 416, 416, 427, 444, 446, 468, 477, 484, 484, 505, 505, 511, 517, 721, 738, 738, 739, 739, 820, 822, 826, 848, 863], "highest_longitudinal_frequency_at_gamma_cm-1": 932, "frequencies_at_zone_boundary_cm-1": {"Z": [-114, -114, 116, 116, 117, 122, 125, 140, 143, 158, 158, 165, 165, 196, 196, 220, 244, 244, 270, 275, 323, 323, 326, 349, 349, 359, 359, 362, 382, 390, 399, 399, 406, 428, 428, 439, 439, 439, 446, 515, 515, 545, 567, 580, 718, 736, 736, 740, 740, 790, 801, 833, 922, 950], "A": [-91, -91, 86, 86, 110, 110, 137, 137, 160, 160, 176, 176, 225, 225, 254, 254, 262, 262, 278, 278, 285, 285, 318, 318, 361, 361, 369, 369, 386, 386, 387, 387, 414, 414, 421, 421, 445, 445, 488, 488, 518, 518, 584, 584, 710, 710, 748, 748, 782, 782, 834, 834, 935, 935], "M": [-83, -83, 126, 126, 132, 132, 146, 146, 169, 169, 171, 171, 201, 201, 248, 248, 286, 286, 302, 302, 305, 305, 312, 312, 337, 337, 349, 349, 392, 392, 406, 406, 433, 433, 434, 434, 474, 474, 499, 499, 507, 507, 545, 545, 712, 712, 748, 748, 822, 822, 857, 857, 876, 876], "R": [-70, -70, 28, 28, 113, 113, 133, 133, 170, 170, 187, 187, 189, 189, 216, 216, 250, 250, 302, 302, 312, 312, 325, 325, 338, 338, 353, 353, 388, 388, 398, 398, 411, 411, 440, 440, 461, 461, 481, 481, 500, 500, 585, 585, 722, 722, 738, 738, 780, 780, 827, 827, 936, 936], "X": [53, 53, 92, 92, 100, 100, 127, 127, 172, 172, 174, 174, 181, 181, 249, 249, 254, 254, 295, 295, 317, 317, 322, 322, 358, 358, 361, 361, 407, 407, 411, 411, 418, 418, 426, 426, 480, 480, 504, 504, 506, 506, 530, 530, 728, 728, 739, 739, 823, 823, 846, 846, 872, 872]}, "dispersion_cm-1": {"(ζ, 0, 0)": {"ζ = 0": [-65, 0, 0, 0, 23, 127, 133, 133, 145, 148, 198, 204, 204, 216, 239, 239, 250, 261, 261, 288, 295, 303, 328, 342, 349, 353, 365, 376, 383, 399, 399, 416, 427, 444, 446, 468, 477, 484, 484, 486, 505, 511, 517, 546, 721, 738, 739, 739, 820, 822, 826, 848, 863, 883], "ζ = 1/4*": [-49, 53, 53, 59, 94, 100, 132, 143, 144, 159, 171, 191, 198, 211, 244, 249, 251, 254, 275, 296, 299, 312, 325, 336, 354, 355, 362, 371, 386, 401, 409, 416, 421, 434, 440, 445, 473, 483, 494, 500, 508, 512, 514, 543, 723, 735, 739, 739, 821, 825, 832, 849, 866, 880], "ζ = 1/2": [53, 53, 92, 92, 100, 100, 127, 127, 172, 172, 174, 174, 181, 181, 249, 249, 254, 254, 295, 295, 317, 317, 322, 322, 358, 358, 361, 361, 407, 407, 411, 411, 418, 418, 426, 426, 480, 480, 504, 504, 506, 506, 530, 530, 728, 728, 739, 739, 823, 823, 846, 846, 872, 872]}, "(ζ, ζ, 0)": {"ζ = 0": [-65, 0, 0, 0, 23, 127, 133, 133, 145, 148, 198, 204, 204, 216, 239, 239, 250, 261, 261, 288, 295, 303, 328, 342, 349, 353, 365, 376, 383, 399, 399, 416, 427, 444, 446, 468, 477, 484, 484, 486, 505, 511, 517, 546, 721, 738, 739, 739, 820, 822, 826, 848, 863, 883], "ζ = 1/4": [-74, 37, 78, 97, 102, 134, 140, 143, 148, 164, 168, 178, 180, 217, 246, 251, 251, 263, 285, 298, 308, 311, 327, 333, 340, 350, 356, 364, 398, 402, 403, 406, 425, 426, 441, 443, 475, 484, 491, 500, 508, 512, 522, 546, 716, 726, 743, 744, 821, 824, 840, 852, 869, 880], "ζ = 1/2": [-83, -83, 126, 126, 132, 132, 146, 146, 169, 169, 171, 171, 201, 201, 248, 248, 286, 286, 302, 302, 305, 305, 312, 312, 337, 337, 349, 349, 392, 392, 406, 406, 433, 433, 434, 434, 474, 474, 499, 499, 507, 507, 545, 545, 712, 712, 748, 748, 822, 822, 857, 857, 876, 876]}, "(0, 0, ζ)": {"ζ = 0": [-65, -65, 0, 0, 0, 127, 133, 133, 145, 148, 204, 204, 216, 221, 239, 239, 250, 261, 261, 295, 295, 319, 328, 328, 342, 353, 365, 365, 376, 399, 399, 416, 416, 427, 444, 446, 477, 484, 484, 498, 505, 505, 517, 575, 721, 738, 738, 739, 739, 820, 822, 848, 851, 932], "ζ = 1/4": [-92, -92, 78, 78, 92, 125, 135, 140, 140, 146, 153, 179, 179, 228, 228, 236, 254, 254, 262, 291, 304, 304, 335, 340, 340, 362, 362, 365, 368, 402, 402, 407, 417, 417, 420, 446, 463, 465, 465, 511, 511, 521, 547, 579, 720, 737, 737, 740, 740, 797, 811, 839, 898, 942], "ζ = 1/2": [-114, -114, 116, 116, 117, 122, 125, 140, 143, 158, 158, 165, 165, 196, 196, 220, 244, 244, 270, 275, 323, 323, 326, 349, 349, 359, 359, 362, 382, 390, 399, 399, 406, 428, 428, 439, 439, 439, 446, 515, 515, 545, 567, 580, 718, 736, 736, 740, 740, 790, 801, 833, 922, 950]}}, "density_of_states": {"bin_width_cm-1": 50, "percent_of_modes": [1, 3, 8, 9, 6, 7, 10, 9, 12, 7, 5, 3, 0, 0, 8, 2, 5, 1, 3], "percent_imaginary": 3.2}, "mean_frequency_cm-1": null, "zero_point_energy_meV_per_atom": null, "vibrational_entropy_J_per_K_mol_atoms": null, "isochoric_heat_capacity_J_per_K_mol_atoms": null}, "ground_state": {"method": "r²SCAN", "program": "our DFT code", "energy_above_hull_meV_per_atom": 1, "magnetic_order": "none"}, "notes_on_the_results": {"notes": ["There are imaginary modes at 11 of the 12 wavevectors that were calculated. The lowest calculated mode is 114i cm⁻¹ at Z. It has 47% of its kinetic energy on O and 42% on Li, and moves the atoms mostly perpendicular to c. Li moves furthest. So the crystal would distort at 0 K, unless zero-point motion prevents it. Heat can make such a structure stable, which harmonic phonons can't show.", "The sums over the modes don't count as values, since they need every mode to be real. With every imaginary mode, which is 3.2% of all, taken as a real one of the same size, the sums over the zone give a mean frequency of 397 cm⁻¹, a zero-point energy of 73.9 meV per atom, and at 298 K an entropy of 18.2 and a heat capacity of 18.2 J/(K·mol of atoms). The lowest gap in the spectrum runs from 585 to 710 cm⁻¹."]}, "run_times": {"this_property": ["Our DFT code, r²SCAN single point, 15 runs (18 atoms, 64 k-points): 9 to 17 s each on 4 vCPUs (AMD EPYC), summing to 3.8 min.", "Our DFT code, r²SCAN single point, 79 runs: from 8 s (36 atoms, 32 k-points) to 30 s (72 atoms, 16 k-points) on 16 vCPUs, summing to 25 min.", "Our DFT code, r²SCAN DFPT permittivity and Born charges with their ground state (18 atoms, 48 k-points, further k-points of its own for the field's response): 8 s on 16 vCPUs (AMD EPYC).", "phonopy, phonon spectrum and thermal properties from given force constants (18 atoms): 4 s on 4 vCPUs (AMD EPYC).", "phonopy, phonon density of states from given force constants (18 atoms): 2 s on 4 vCPUs (AMD EPYC).", "phonopy, phonon dispersion from given force constants (18 atoms): 2 s on 4 vCPUs (AMD EPYC).", "Together these used 6.9 vCPU-hours."]}}